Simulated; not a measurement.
{"formula": "In5Br4Cl", "space_group": "R-3m", "property": "refractive index and optical absorption", "method": {"name": "r²SCAN+rVV10 by independent particles, moved to HSE06's gap, without excitons, local fields, phonons or spin–orbit coupling", "program": "dft", "known_error": "In our tests on 54 crystals with direct gaps over 1.2 eV, it missed the refractive index measured below the gap by 3% on average, while Abbe numbers were about a quarter too high, and absorption near the edge was often only half the measured."}, "notes": ["The onsets share the error of HSE06's gap. In our tests on 31 oxides and halides of Zn, Cd, Ga, In, Ge, Sn or Sb, HSE06's gap was nearly always narrower than the measured one, by 0.55 eV on average.", "Coordinates of k are in the reciprocal axes of the conventional cell.", "The remaining notes are on the crystal's structure and ground state.", "The gap of a halide in r²SCAN+rVV10 is typically 25 to 35% too narrow, by our tests."], "caution": "Some of these results are doubtful; see the notes after them.", "structure": {"cell": {"a": 4.644, "c": 55.133}, "sites": [["In", "3a", 0, 0, 0], ["In", "6c", 0, 0, 0.1969], ["In", "6c", 0, 0, 0.4016], ["Br", "6c", 0, 0, 0.1024], ["Br", "6c", 0, 0, 0.2992], ["Cl", "3b", 0, 0, 0.5]], "relaxed_in": "r²SCAN+rVV10", "starting_structure": "a calculated one from the Alexandria database"}, "values": {"refractive_index_at_long_wavelengths": 2.47, "electronic_permittivity": 6.09, "refractive_index_at_589_nm": 2.75, "refractive_index_at_589_nm_by_polarisation": {"across c": 2.76, "along c": 2.74}, "birefringence_at_long_wavelengths": 0.009, "birefringence_at_589_nm": 0.025, "abbe_number": null, "onset_of_direct_absorption_at_1_per_μm_eV": 1.64, "onset_above_band_gap_eV": 0.08, "onset_of_direct_absorption_at_10_per_μm_eV": 2.64, "direct_absorption_at_589_nm_per_μm": 5.6, "efficiency_of_an_ideal_solar_cell_0.5_μm_thick_by_direct_absorption_percent": 28.2}, "ground_state": {"method": "r²SCAN+rVV10", "program": "dft", "energy_above_hull_meV_per_atom": 80, "magnetic_order": "none"}, "notes_on_the_results": {"notes": ["Every transition is moved up by 0.40 eV, which makes the least direct gap 1.58 eV, as in HSE06. The band gap in HSE06 is 1.56 eV, and without phonons nothing is absorbed between the two.", "The transition across r²SCAN+rVV10's least direct gap, at the zone-boundary point k = (0, 0, 1.5), is allowed: its Kane energy 2|p|²/m is 1.65 eV, as a mean over polarisations (0.00 across c and 4.9 along c).", "The polarisations' onsets lie close together: their spread, from where one reaches 1 per μm to where all do, is 0.05 eV.", "Up to 9 eV, the mean ε₂, smoothed by 0.1 eV, has peaks of 11 at 4.8 eV and 4.0 at 8.3 eV.", "Light of 589 nm lies above the direct gap, so the index there is the real part of a complex one, which we haven't tested and which can change fast with the wavelength. The mean index rises by 0.0601 from 656 to 486 nm, for an Abbe number of 29.2, which doesn't count, since the crystal absorbs at or near those wavelengths.", "Sunlight (AM1.5G) offers 26.9 mA/cm² above the band gap of 1.56 eV, of which a film 500 nm thick on a mirror, with no reflection at its front, absorbs 24.3. With only the radiative loss of a perfect absorber with that gap, a film's efficiency would be 28.2%."]}, "run_times": {"this_property": ["HSE06 single point with band energies (10 atoms, 49 k-points, bands at 5 k-points): 36 s on 16 vCPUs (Intel Xeon).", "r²SCAN+rVV10 single point with independent-particle optics (10 atoms, 64 k-points, 109 bands, k·p interpolation between the k-points): 86 s on 4 vCPUs (Intel Xeon).", "r²SCAN+rVV10 single point with independent-particle optics (10 atoms, 64 k-points, 1 k-point for the optics, 18 empty bands): 50 s on 4 vCPUs (Intel Xeon).", "Together these used 19 vCPU-minutes."]}}